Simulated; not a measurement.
{"formula": "NaSrTmCl6", "space_group": "P-31c", "property": "relaxed structure and formation energy", "method": {"name": "r²SCAN+rVV10", "program": "our DFT code"}, "notes": ["A learned potential took the relaxation's first steps, and DFT finished it. No distortion of lower symmetry was looked for, except any that an order of spins or orbitals brings, so the crystal may be unstable against one.", "The hull is built from a list of measured and predicted phases of these elements, in the same method. Most of those were relaxed by a learned potential and then loosely by DFT, which in a few left the potential's cell as it was.", "Our list of phases has no other structure of this formula, so none was compared.", "Tm is calculated as trivalent, with its 4f electrons held in the core, so their moment and levels are left out. Its PAW file is pslibrary's, regenerated with an added f projector that was set by agreement with VASP.", "Holding 4f in the core leaves false steps in formation energy from one lanthanide to the next. The energy above the hull mostly cancels these steps. A frozen 4f shell overstates the lanthanides' contraction. In our r²SCAN tests against measured cells, insulators' volumes were typically 2% too large with Pr or Nd and 1 to 2% too small with Dy to Tm, against 0.5% too large with Y, La or Lu. Tm's empty 4f level may really lie below the conduction band, and narrow the gap.", "The gap in r²SCAN+rVV10 is usually too narrow, unless a real 4f level lies inside it."], "structure": {"cell": {"a": 7.047, "c": 11.695}, "sites": [["Na", "2b", 0, 0, 0], ["Sr", "2c", "1/3", "2/3", 0.25], ["Tm", "2d", "2/3", "1/3", 0.25], ["Cl", "12i", 0.0315, 0.3599, 0.625]], "relaxed_in": "r²SCAN+rVV10", "before_relaxation": {"source": "a calculated one from the Alexandria database", "space_group": "P-31c", "cell": {"a": 7.165, "c": 12.23}, "sites": [["Na", "2b", 0, 0, 0], ["Sr", "2c", "1/3", "2/3", 0.25], ["Tm", "2d", "2/3", "1/3", 0.25], ["Cl", "12i", 0.0313, 0.3646, 0.6293]]}}, "values": {"formation_energy_eV_per_atom": -2.627, "energy_above_hull_meV_per_atom": 29, "band_gap_eV": 5.59, "gap_is_direct": false, "least_direct_gap_eV": 5.71, "density_g_per_cm3": 3.25, "volume_Å3_per_atom": 27.94, "magnetic_order_without_4f_moments": "none", "dimensions_of_bonding": 3, "is_polar": false, "nearest_neighbours_Å": {"Tm–Cl": 2.6, "Na–Cl": 2.84, "Sr–Cl": 2.88}, "neighbours": {"Na": "6 Cl at 2.84 Å [NaCl₆ octahedron, angles 84 to 96°]", "Sr": "6 Cl at 2.88 Å [SrCl₆ octahedron, angles 79 to 97°]", "Tm": "6 Cl at 2.60 Å [TmCl₆ octahedron]", "Cl": "1 Tm at 2.60 Å, 1 Na at 2.84 Å and 1 Sr at 2.88 Å"}, "lowest_mixture_of_other_formulas": [{"formula": "NaTmCl4", "space_group": "P2/c", "share_of_atoms": 0.667, "formation_energy_eV_per_atom": -2.517, "structure_is_from": "the Materials Project"}, {"formula": "SrCl2", "space_group": "Pnma", "share_of_atoms": 0.333, "formation_energy_eV_per_atom": -2.932, "structure_is_by_analogy": true}], "energy_above_that_mixture_meV_per_atom": 29}, "notes_on_the_results": {"notes": ["Through its 6 Cl, Na shares corners with 6 Sr and 6 Tm. Through its 6 Cl, Sr shares edges with 3 Tm, and corners with 6 Na. Through its 6 Cl, Tm shares edges with 3 Sr, and corners with 6 Na.", "The formation energy is relative to bcc Na, fcc Sr (ferromagnetic in r²SCAN+rVV10, unlike the real metal; the moments lower that metal by about 8 meV per Sr atom), hcp Tm (taken without spin, though weak 5d moments would lower that metal by about 25 meV per atom in r²SCAN with 4f frozen) and Cl₂ molecules.", "The SrCl₂ in the mixture lies 9 meV per atom below a measured form, which is in space group Fm-3m (COD 1541509).", "No moments survive from a start with parallel spins.", "The band gap is indirect, from Γ to M. The least direct gap lies at M."], "on_the_method": {"known_error": "On compounds with a large volume per atom in our tests, it missed measured formation enthalpies by 0.06 eV per atom and volumes by 1.7% on average. Its competing phases and elements may have used any of our builds. Put on one zero, their energies agreed within 0.13 meV per atom in nine of ten, but about one magnetic run in fifty ended in another state."}}, "run_times": {"relaxation_and_ground_state": ["The learned potential PET-OMat, first guess at the structure, which DFT may not use (18 atoms): 8 s on 4 vCPUs (AMD EPYC).", "Our DFT code, r²SCAN+rVV10 single point, 2 runs (18 atoms): 10 s (81 k-points) and 11 s (32 k-points, spin-polarised) on 4 vCPUs (AMD EPYC).", "Our DFT code, r²SCAN+rVV10 relaxation (18 atoms, 32 k-points, 5 steps): 14 s on 16 vCPUs (Intel Xeon).", "Our DFT code, r²SCAN+rVV10 single point with band energies (18 atoms, 32 k-points, bands at 25 k-points): 9 s on 16 vCPUs (Intel Xeon).", "Our DFT code, r²SCAN+rVV10 single point with band energies (18 atoms, 32 k-points, bands at 9 k-points): 8 s on 4 vCPUs (AMD EPYC).", "Together these used 8.6 vCPU-minutes."]}}